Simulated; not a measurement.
{"formula": "VMn2As4", "space_group": "C2/m", "property": "Bader charges", "method": {"name": "r²SCAN, with Bader's analysis of the density", "program": "our DFT code", "known_error": "In our tests on over 100 crystals, our DFT code's and VASP's mean charges of an element differed by 0.01 e in the median, and by about 0.3 e at most, in perchlorates, where our DFT code's match a calculation with all the electrons."}, "notes": ["Sites are numbered by element in the order of the structure's list, and are given only where an element's atoms differ by 0.05 e or more.", "A Bader charge is not an oxidation state: in a salt it's usually smaller, and in an alloy it also counts how the atoms share the space.", "Our own script averages the atoms' charges, and gives any maximum of the density on a bond between two like atoms of a non-metal or metalloid to those atoms.", "Electrons between the atoms, as in an electride, count as an atom's unless the density has a maximum there.", "The remaining notes are on the crystal's structure and ground state.", "r²SCAN can give a metal moments that are too large, or that the real one lacks, and can choose the wrong order."], "caution": "The crystal's structure or ground state is in some doubt; see the notes after the results.", "values": {"mean_charges_e": {"V": 1.17, "Mn": 0.78, "As": -0.68}, "charges_of_unlike_sites_e": {"As1": -0.53, "As2": -0.83}, "mean_basin_volumes_Å3": {"V": 10.5, "Mn": 11.1, "As": 23.0}}, "structure": {"cell": {"a": 12.738, "b": 3.463, "c": 6.214, "beta": 114.47}, "sites": [["V", "2a", 0, 0, 0], ["Mn", "4i", 0.2495, 0, 0.2821], ["As", "4i", 0.148, 0, 0.8327], ["As", "4i", 0.3902, 0, 0.697]], "relaxed_in": "r²SCAN", "starting_structure": "a calculated one from the Alexandria database"}, "ground_state": {"method": "r²SCAN", "program": "our DFT code", "energy_above_hull_meV_per_atom": 60, "magnetic_order": "antiferromagnetic", "kind_of_order_is_decided_in_this_method": false}, "notes_on_the_results": {"notes": ["The remaining notes are on the crystal's structure and ground state.", "The magnetic order is undecided, since the lowest states are too close to rank with confidence."]}, "run_times": {"this_property": ["Our DFT code, r²SCAN single point with Bader charges (14 atoms, 384 k-points, spin-polarised): 57 s on 16 vCPUs (AMD EPYC)."]}}